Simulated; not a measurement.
{"formula": "Au5Zn", "space_group": "P4/mmm", "property": "Mössbauer parameters", "of": {"nucleus": "197Au"}, "method": {"name": "r²SCAN", "program": "dft", "known_error": "Those of linear gold(I) were 11 to 38% too small, and those of square-planar gold(III) up to 1.9 mm/s off, most of all where the measured one is near zero."}, "notes": ["Spin–orbit coupling is left out, which can move the gradients at and beside Au. In our tests it moved some heavy elements' by next to nothing, and Bi's in Bi₂Se₃ by over half."], "caution": "Some of these results are doubtful; see the notes after them.", "structure": {"cell": {"a": 2.935, "c": 11.788}, "sites": [["Au", "1a", 0, 0, 0], ["Au", "2g", 0, 0, 0.3515], ["Au", "2h", 0.5, 0.5, 0.1732], ["Zn", "1d", 0.5, 0.5, 0.5]], "relaxed_in": "r²SCAN", "starting_structure": "a calculated one from the Alexandria database"}, "values": {"sites": {"Au1": {"isomer_shift_mm_per_s": null, "quadrupole_splitting_mm_per_s": null}, "Au2": {"isomer_shift_mm_per_s": null, "quadrupole_splitting_mm_per_s": 0.4, "Vzz_1e21_V_per_m2": 3.79, "asymmetry": 0, "Vzz_axis": "along c"}, "Au3": {"isomer_shift_mm_per_s": null, "quadrupole_splitting_mm_per_s": 0.07, "Vzz_1e21_V_per_m2": 0.62, "asymmetry": 0, "Vzz_axis": "along c"}}}, "ground_state": {"method": "r²SCAN", "program": "dft", "energy_above_hull_meV_per_atom": 16, "magnetic_order": "none"}, "notes_on_the_results": {"notes": ["The parameters are for atoms at rest. Velocities are for the γ ray of 77.3 keV. The splitting has the sign of eQVzz, for the ground level's tabulated quadrupole moment Q of +547 mb (Stone, IAEA, INDC(NDS)-0833, 2021). A site's number counts its element's sites in the structure's order.", "At Au1 the isomer shift comes out as −0.95 mm/s.", "At Au1 the calculation gives a quadrupole splitting of +0.03 mm/s, from Vzz = +0.32 along c and η = 0 (a coarser mesh of k-points changes it by 0.04 mm/s), with Vzz in 10²¹ V/m². The mesh changes the quadrupole splitting by more than its size, so it isn't given as a value.", "At Au2 the isomer shift comes out as +0.70 mm/s.", "At Au2, a coarser mesh of k-points changes the quadrupole splitting by 0.03 mm/s.", "At Au3 the isomer shift comes out as −0.88 mm/s.", "At Au3, a coarser mesh of k-points changes the quadrupole splitting by 0.01 mm/s.", "By Löwdin's projections in the DFT code, Au1's d orbitals hold 9.78 electrons, and dxy + dx²−y² − (dxz + dyz)/2 − dz² is 0.00, with z along the axis of Vzz; Au2's d orbitals hold 9.77 electrons, and dxy + dx²−y² − (dxz + dyz)/2 − dz² is 0.00, with z along the axis of Vzz; Au3's d orbitals hold 9.79 electrons, and dxy + dx²−y² − (dxz + dyz)/2 − dz² is 0.00, with z along the axis of Vzz. These counts move charge from anions to cations, so they compare only between sites with like neighbours, and to about 0.03 electron. A positive imbalance makes Vzz more positive, but uneven p orbitals, which aren't counted, often outweigh it.", "The isomer shift is against a source in Pt, from the density at the nucleus by a straight line that is fitted to the measured shifts of 12 sites. It misses those by nearly a fifth of their range, so the shift isn't given as a value.", "The remaining notes are on the crystal's structure and ground state.", "Another structure of this formula, one from Alexandria in space group Cmmm, lies 6 meV per atom below the crystal."]}, "run_times": {"this_property": ["r²SCAN single point with electric field gradients (6 atoms, 3,920 k-points): 32 s on 4 vCPUs (Intel Xeon).", "r²SCAN single point with electric field gradients on a coarser k-mesh as a check (6 atoms, 1,800 k-points): 15 s on 4 vCPUs (Intel Xeon).", "r²SCAN single point (6 atoms, 864 k-points): 14 s on 4 vCPUs (AMD EPYC).", "Together these used 4.1 vCPU-minutes."]}}